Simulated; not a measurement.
{"formula": "Y3Mg3Rh2Cu", "space_group": "P-62m", "property": "plasma frequency and Fermi velocity", "method": {"name": "r²SCAN", "program": "The DFT code and BoltzTraP2 26.3.1", "known_error": "In our tests on 28 metals, its plasma frequencies missed the measured ones by 13% in the median and were mostly too high, most of all in the magnets Fe and FeSn, at 1.7 and 2.6 times the measured."}, "notes": ["BoltzTraP2 interpolated the bands from 629 irreducible k-points. The sums over the Fermi surface are at 300 K, without spin–orbit coupling. The plasma frequency is Drude's, unscreened. All electrons are taken to have one mean free path λ, which isn't calculated. Correlations that make electrons heavier are left out."], "values": {"plasma_frequency_eV": 3.34, "rms_fermi_velocity_1e5_m_per_s": 3.81, "resistivity_times_mean_free_path_1e-16_ohm_m2": 19.3, "lowest_plasma_frequency_eV": 2.8, "highest_plasma_frequency_eV": 4.22, "resistivity_times_mean_free_path_along_best_axis_1e-16_ohm_m2": 11.6, "resistivity_times_mean_free_path_along_worst_axis_1e-16_ohm_m2": 28.6}, "structure": {"cell": {"a": 7.372, "c": 3.961}, "sites": [["Y", "3f", 0.4166, 0, 0], ["Mg", "3g", 0.7553, 0, 0.5], ["Rh", "2d", "1/3", "2/3", 0.5], ["Cu", "1a", 0, 0, 0]], "relaxed_in": "r²SCAN", "starting_structure": "a calculated one from the Open Quantum Materials Database"}, "ground_state": {"method": "r²SCAN", "program": "dft", "energy_above_hull_meV_per_atom": 4, "magnetic_order": "none"}, "notes_on_the_results": {"notes": ["The plasma frequency is 2.80 eV in the ab plane and 4.22 along c, with a root mean square of 3.34. On their own k-mesh, these sums have 0.61 states per eV and atom at the Fermi level.", "The resistivity times λ is 28.6 × 10⁻¹⁶ Ω m² in the ab plane and 11.6 along c, with a harmonic mean of 19.3."]}, "run_times": {"this_property": ["r²SCAN single point with band energies, 2 runs (9 atoms, 270 k-points): 25 s (bands at 56 k-points) and 33 s (bands at 108 k-points) on 4 vCPUs (AMD EPYC).", "r²SCAN single point with band energies, 5 runs (9 atoms, 270 k-points): from 15 s (bands at 252 k-points) to 26 s (bands at 629 k-points) on 16 vCPUs (AMD EPYC), summing to 1.9 min.", "BoltzTraP2, band interpolation and Boltzmann transport, 4 runs (9 atoms, 6 bands): from 6 s (56 irreducible k-points) to 12 s (629 irreducible k-points) on 4 vCPUs (Intel Xeon), summing to 33 s.", "Together these used 36 vCPU-minutes."]}}